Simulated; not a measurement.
{"series": "SiI2CH3* → SiICH3* + I*, on the clean faces of conductors", "what_changes": "the face", "about": "These values are gathered from the members' own records, and the series may have further members that aren't given here. A pair of members is compared in the methods that have both. The methods disagree on it if two put it in opposite orders, each by more than any stated margin, and it's otherwise too close to tell if one is within that margin. Signs are counted likewise. A percentage is null where the mean size is within the margin. Agreement between methods doesn't show that they're right.", "quantities": [{"quantity": "the reaction's energy, in eV", "methods_and_checks": ["Plane-wave PAW DFT. rev-vdW-DF2 made the structures and vibrations, from starts that learned potentials proposed, and r²SCAN+rVV10, optB88-vdW and RPBE are single points on those structures. optB88-vdW is close kin to rev-vdW-DF2, so their agreement shows little, and RPBE has no dispersion, so it binds large fragments too weakly. A star marks what is adsorbed. Each fragment is alone in its cell on a clean face, where a film that grows is crowded and rough. Energies are electronic, with no zero-point energy unless they say so. Against 9 binding energies of H, O and small molecules on Ru, Rh and Ir, derived from measurements, the mean absolute error was 0.33 eV (29% of the mean size) in rev-vdW-DF2, 0.49 (43%) in r²SCAN+rVV10, 0.33 (29%) in optB88-vdW and 0.29 (25%) in RPBE. In rev-vdW-DF2, all of them were too strong. RPBE's error is mostly that of NH₃ and two alkanes, which it binds too weakly or not at all. In rev-vdW-DF2, 7 differences between them of over 0.2 eV (0.61 on average) were 25% off, and 100% had the right sign. So rev-vdW-DF2 missed our pass mark (0.2 eV and 25%, with differences under 50% off and 85% right in sign). Trends between faces are barely tested. No measured case had a halogen, a precursor or a large ligand, or was on Mo or a compound."], "members": [{"member": "C49-TiSi₂(021)", "rev-vdW-DF2": -0.78, "r²SCAN+rVV10": -0.87, "optB88-vdW": -0.67, "RPBE": -0.63}, {"member": "C54-TiSi₂(111)", "rev-vdW-DF2": -0.19, "r²SCAN+rVV10": -0.24, "optB88-vdW": -0.16, "RPBE": -0.24}, {"member": "C54-TiSi₂(131)", "rev-vdW-DF2": -0.23, "r²SCAN+rVV10": -0.3, "optB88-vdW": -0.31}, {"member": "Cu(111)", "rev-vdW-DF2": 0.64, "r²SCAN+rVV10": 0.66, "optB88-vdW": 0.64, "RPBE": 0.54}, {"member": "HfSi(210)", "rev-vdW-DF2": -0.12, "r²SCAN+rVV10": -0.18, "optB88-vdW": -0.13, "RPBE": -0.26}, {"member": "Mo₃Si(110)", "rev-vdW-DF2": 0.01, "r²SCAN+rVV10": -0.02, "optB88-vdW": 0.03, "RPBE": -0.05}, {"member": "Mo₅Si₃(110)", "rev-vdW-DF2": -1.13, "r²SCAN+rVV10": -1.22, "optB88-vdW": -1.14, "RPBE": -1.12}, {"member": "NbSi₂(10-12)", "rev-vdW-DF2": -0.53, "r²SCAN+rVV10": -0.67, "optB88-vdW": -0.43, "RPBE": -0.44}, {"member": "PtSi(011)", "r²SCAN+rVV10": -0.5, "optB88-vdW": -0.26, "RPBE": -0.24}, {"member": "ScSi(010)", "rev-vdW-DF2": 0.81, "r²SCAN+rVV10": 0.71, "optB88-vdW": 0.73, "RPBE": 0.63}, {"member": "TaSi₂(10-12)", "note": "I* moves an atom of the slab by 1.39 Å, so it doesn't simply lie on the face as that was cut.", "rev-vdW-DF2": -0.42, "r²SCAN+rVV10": -0.47, "optB88-vdW": -0.41, "RPBE": -0.18}, {"member": "TiSi(210)", "rev-vdW-DF2": 0.03, "r²SCAN+rVV10": 0.02, "optB88-vdW": 0.06, "RPBE": 0.01}, {"member": "Ti₅Si₃(0001)", "note": "SiI2CH3* has no spin in r²SCAN+rVV10, which would make the slab a stronger magnet. Its energy includes rev-vdW-DF2's change with spin less the clean slab's, of -0.01 eV. SiI2CH3* had the program's warning on its electronic state: unconfirmed state. SiICH3* has no spin in r²SCAN+rVV10, which would make the slab a stronger magnet. Its energy includes rev-vdW-DF2's change with spin less the clean slab's, of -0.01 eV. SiICH3* had the program's warning on its electronic state: unconfirmed state. I* has no spin in r²SCAN+rVV10, which would make the slab a stronger magnet. Its energy includes rev-vdW-DF2's change with spin less the clean slab's, of -0.03 eV. I* had the program's warning on its electronic state: unconfirmed state.", "rev-vdW-DF2": -1.24, "r²SCAN+rVV10": -1.29, "optB88-vdW": -1.23, "RPBE": -1.12}, {"member": "ZrSi₂(021)", "rev-vdW-DF2": -0.82, "r²SCAN+rVV10": -0.92, "optB88-vdW": -0.74, "RPBE": -0.9}, {"member": "hexagonal MoSi₂(10-11)", "note": "SiI2CH3* moves an atom of the slab by 1.09 Å, so it doesn't simply lie on the face as that was cut. I* moves an atom of the slab by 0.85 Å, so it doesn't simply lie on the face as that was cut.", "rev-vdW-DF2": -0.86, "r²SCAN+rVV10": -0.91, "optB88-vdW": -0.8, "RPBE": -0.74}, {"member": "tetragonal MoSi₂(110)", "rev-vdW-DF2": 0.2, "r²SCAN+rVV10": 0.17, "optB88-vdW": 0.16, "RPBE": 0.11}, {"member": "tetragonal MoSi₂(112)", "rev-vdW-DF2": -0.41, "r²SCAN+rVV10": -0.46, "optB88-vdW": -0.34, "RPBE": -0.31}, {"member": "tetragonal WSi₂(112)", "rev-vdW-DF2": -0.48, "r²SCAN+rVV10": -0.57, "optB88-vdW": -0.4, "RPBE": -0.37}]}, {"quantity": "the barrier, as the rise from the reactants to the highest of them, the top and the products, in eV", "methods_and_checks": ["Plane-wave PAW DFT. rev-vdW-DF2 made the structures and vibrations, from starts that learned potentials proposed, and r²SCAN+rVV10, optB88-vdW and RPBE are single points on those structures. optB88-vdW is close kin to rev-vdW-DF2, so their agreement shows little, and RPBE has no dispersion, so it binds large fragments too weakly. A star marks what is adsorbed. Each fragment is alone in its cell on a clean face, where a film that grows is crowded and rough. Energies are electronic, with no zero-point energy unless they say so. Against 15 barriers of small molecules on Ru, Rh, Ir and NiAl, derived from measurements (three are those of functionals that match molecular beams, one of them RPBE), the mean absolute error was 0.41 eV (46% of the mean size) in rev-vdW-DF2, 0.50 (55%) in r²SCAN+rVV10, 0.35 (39%) in optB88-vdW and 0.16 (18%) in RPBE. On average rev-vdW-DF2 put the 7 from the gas 0.56 eV (77%) too low, the 5 splittings on the surface 0.29 eV (31%) too low and the 3 recombinations 0.28 eV (22%) too high. In rev-vdW-DF2, 29 differences between them of over 0.2 eV (0.87 on average) were 58% off, and 86% had the right sign. So rev-vdW-DF2 missed our pass mark (0.2 eV and 25%, with differences under 50% off and 85% right in sign). RPBE met it. Trends between faces are barely tested. No measured case had a halogen, a precursor or a large ligand, or was on Mo or a silicide."], "members": [{"member": "C49-TiSi₂(021)", "note": "The top moves an atom of the slab by 1.19 Å, so it doesn't simply lie on the face as that was cut.", "rev-vdW-DF2": 0.22, "r²SCAN+rVV10": 0.27, "optB88-vdW": 0.26, "RPBE": 0.54}, {"member": "C54-TiSi₂(111)", "rev-vdW-DF2": 0.11, "r²SCAN+rVV10": 0.09, "optB88-vdW": 0.1, "RPBE": 0.06}, {"member": "C54-TiSi₂(131)", "rev-vdW-DF2": 0.02, "r²SCAN+rVV10": 0.04, "optB88-vdW": 0.01, "RPBE": 0.03}, {"member": "Cu(111)", "note": "The saddle's mode hardly changes the reacting Si–I distance, so it's mainly another motion, such as a turn, a slide or an approach to the slab. Further bonds part past its top.", "rev-vdW-DF2": 0.64, "r²SCAN+rVV10": 0.66, "optB88-vdW": 0.64, "RPBE": 0.54}, {"member": "HfSi(210)", "rev-vdW-DF2": 0.05, "r²SCAN+rVV10": 0.06, "optB88-vdW": 0.04, "RPBE": 0.05}, {"member": "Mo(110)", "note": "The saddle's mode hardly changes the reacting Si–I distance, so it's mainly another motion, such as a turn, a slide or an approach to the slab. Further bonds part past its top.", "rev-vdW-DF2": 0.06, "r²SCAN+rVV10": 0.08, "optB88-vdW": 0.06, "RPBE": 0.11}, {"member": "Mo₃Si(110)", "rev-vdW-DF2": 0.18, "r²SCAN+rVV10": 0.2, "optB88-vdW": 0.18, "RPBE": 0.2}, {"member": "Mo₅Si₃(110)", "rev-vdW-DF2": 0.15, "r²SCAN+rVV10": 0.18, "optB88-vdW": 0.18, "RPBE": 0.24}, {"member": "NbSi₂(10-12)", "rev-vdW-DF2": 0.12, "r²SCAN+rVV10": 0.11, "optB88-vdW": 0.12, "RPBE": 0.14}, {"member": "PtSi(011)", "note": "On the lowest proposed path DFT found no saddle, and its start relaxed straight to the products.", "rev-vdW-DF2": 0.16, "r²SCAN+rVV10": 0.23, "optB88-vdW": 0.24, "RPBE": 0.49}, {"member": "ScSi(010)", "note": "Further bonds part past its top.", "rev-vdW-DF2": 0.81, "r²SCAN+rVV10": 0.71, "optB88-vdW": 0.73, "RPBE": 0.63}, {"member": "TaSi₂(10-12)", "note": "I* moves an atom of the slab by 1.39 Å, so it doesn't simply lie on the face as that was cut.", "rev-vdW-DF2": 0.11, "r²SCAN+rVV10": 0.12, "optB88-vdW": 0.11, "RPBE": 0.14}, {"member": "TiSi(210)", "rev-vdW-DF2": 0.05, "r²SCAN+rVV10": 0.07, "optB88-vdW": 0.06, "RPBE": 0.06}, {"member": "Ti₅Si₃(0001)", "note": "In DFT a rough band between a minimum of the reactants and one of the products showed no saddle above both, so the top is the highest minimum on it. SiI2CH3* has no spin in r²SCAN+rVV10, which would make the slab a stronger magnet. Its energy includes rev-vdW-DF2's change with spin less the clean slab's, of -0.01 eV. SiI2CH3* had the program's warning on its electronic state: unconfirmed state. SiICH3* has no spin in r²SCAN+rVV10, which would make the slab a stronger magnet. Its energy includes rev-vdW-DF2's change with spin less the clean slab's, of -0.01 eV. SiICH3* had the program's warning on its electronic state: unconfirmed state. I* has no spin in r²SCAN+rVV10, which would make the slab a stronger magnet. Its energy includes rev-vdW-DF2's change with spin less the clean slab's, of -0.03 eV. I* had the program's warning on its electronic state: unconfirmed state. The top has no spin in r²SCAN+rVV10, which would make the slab a stronger magnet. Its energy includes rev-vdW-DF2's change with spin less the clean slab's, of -0.01 eV. The top had the program's warning on its electronic state: unconfirmed state.", "rev-vdW-DF2": 0.74, "r²SCAN+rVV10": 0.81, "optB88-vdW": 0.65, "RPBE": 0.59}, {"member": "ZrSi₂(021)", "rev-vdW-DF2": 0.26, "r²SCAN+rVV10": 0.37, "optB88-vdW": 0.31, "RPBE": 0.35}, {"member": "hexagonal MoSi₂(10-11)", "note": "SiI2CH3* moves an atom of the slab by 1.09 Å, so it doesn't simply lie on the face as that was cut. I* moves an atom of the slab by 0.85 Å, so it doesn't simply lie on the face as that was cut. The top moves an atom of the slab by 0.96 Å, so it doesn't simply lie on the face as that was cut.", "rev-vdW-DF2": 0.15, "r²SCAN+rVV10": 0.17, "optB88-vdW": 0.16, "RPBE": 0.13}, {"member": "tetragonal MoSi₂(110)", "note": "Further bonds part past its top.", "rev-vdW-DF2": 0.2, "r²SCAN+rVV10": 0.17, "optB88-vdW": 0.16, "RPBE": 0.12}, {"member": "tetragonal MoSi₂(112)", "r²SCAN+rVV10": 0.46, "optB88-vdW": 0.43}, {"member": "tetragonal WSi₂(112)", "RPBE": 0.35}]}]}